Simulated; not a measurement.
{"material": "Cr₃Ge on c-BN(110)", "family": "contacts to nitride semiconductors", "design": {"semiconductor": "c-BN", "face": "(110)", "contact": "Cr3Ge"}, "name": "Cr₃Ge on c-BN(110)", "semiconductor": "c-BN", "semiconductor_face": "(110)", "contact": "Cr3Ge", "contact_structure": "A15", "contact_space_group": "Pm-3n", "spin": "none, so any magnetic order is left out", "terminating_element": null, "segregated_element": null, "method": "Periodic cells of alternating semiconductor and contact, each with two interfaces and its own orientation of the contact, which takes the strain. The learned potential PET-MAD chose each cell's endings and arrangement. Our DFT code then relaxed all but the semiconductor's middle in r²SCAN (PAW, 480 eV). A barrier joins r²SCAN's Fermi level to the bulk's HSE06 band edges through the electrostatic potential in that middle, with spin–orbit coupling in the valence edge. It and the interface energy are means of the cell's two interfaces. The interface energy is against the bulk semiconductor and the strained contact, whose strain energy is the learned potential's, at the chemical potentials given, which are in the middle of any range that is left free, and against the pure element for any added atoms. That with no reservoir has each cell at the potentials that favour it least, of those that the two crystals allow. A relaxation has settled once its forces are under 0.12 eV/Å and the next step promises under 0.03 eV, or once they are under 0.35 eV/Å and two steps have gained under 0.03 eV.", "check_against_measurements": {"summary": "This method failed its comparison with measurements on such contacts. Against published electron barriers of 13 contacts on GaN and AlN, it was 1.16 eV off (root mean square), though studies of n-type and p-type layers differ by more than that among themselves. Within one study, the difference between two contacts was 1.00 eV off, which is worse than the 0.42 eV of predicting none. AlGaN₂, BN, most compounds and interface energies are unchecked. That comparison came before the search was made to favour stoichiometric faces, and a rerun of most of its cases was still worse than predicting none. The calculated gaps of GaN and AlN are 3.15 and 5.61 eV, against a measured 3.43 (Liu et al., MRS Proceedings) and 6.02 (Physical Review B 82, 075208, 2010). So these values are this method's, and aren't known to be a real contact's.", "properties": {}}, "notes": ["with one cell, the barrier is that of the arrangement found, and another search could give a different one", "every interface is clean and at 0 K; the search lets the outer 3 to 4 Å of each crystal mix, which for a reactive metal can take up most or all of the contact, as that may be only 11 Å thick", "the search is short and can miss the lowest arrangement, and the barriers have no image lowering or band bending", "the k-mesh is shifted to leave out the zone's centre, so states at a band's very edge aren't sampled; a negative barrier means that the Fermi level lies in the band, and its size is rough", "VASP supplied the band edges' small steps from the k-mesh to the true extrema, and the spin–orbit shift", "in choosing the cells, any more or less N than a stoichiometric face has was priced at whichever end of the semiconductor's range of chemical potentials favours it least"], "electron_barrier_eV": 2.9, "hole_barrier_eV": 2.88, "hse06_band_gap_eV": 5.78, "interface_energy_J_per_m2": 3.94, "interface_energy_with_no_reservoir_J_per_m2": 3.98, "values_are": "means over the cells", "cells_without_a_result": 0, "barrier_standard_error_eV": 0.27, "barrier_standard_error_is": "from the 0.27 eV by which such a contact's cells usually scatter", "chemical_potentials_against_the_elements_eV": {"B": -1.32, "N": -1.32, "Cr": -0.07, "Ge": -0.22}, "cells": [{"contact_face": "(110)", "contact_strains_percent": [-2.7, -2.7], "area_angstrom2": 27.7, "formula": "B45Cr22Ge8N45", "electron_barrier_eV": 2.9, "hole_barrier_eV": 2.88, "interface_energy_J_per_m2": 3.94, "k_mesh": [6, 4, 1], "largest_force_eV_per_angstrom": 0.321, "relaxation_settled": true, "thickest_mixed_layer_angstrom": 0.0, "contact_atoms": 30, "contact_atoms_over_3.6_angstrom_from_the_semiconductors": 22, "structure_from_the_learned_potential": {"lattice_angstrom": [[2.555, 3.613, 0.0], [-5.11, 3.613, 0.0], [-1.282, -1.821, 33.016]], "species": ["Cr", "Cr", "Cr", "Cr", "Cr", "Cr", "Ge", "Ge", "Cr", "Cr", "N", "N", "N", "B", "B", "B", "N", "N", "B", "N", "B", "B", "N", "N", "N", "B", "B", "B", "B", "B", "N", "B", "N", "N", "B", "N", "N", "B", "B", "N", "N", "N", "N", "B", "B", "B", "N", "N", "N", "B", "B", "B", "N", "N", "N", "B", "B", "B", "N", "N", "N", "B", "B", "B", "N", "N", "N", "B", "B", "B", "N", "N", "N", "B", "B", "B", "B", "N", "B", "B", "N", "N", "B", "N", "B", "B", "N", "N", "B", "N", "B", "B", "N", "N", "B", "B", "B", "N", "N", "N", "Cr", "Cr", "Ge", "Ge", "Cr", "Cr", "Cr", "Cr", "Cr", "Cr", "Ge", "Ge", "Cr", "Cr", "Cr", "Cr", "Cr", "Cr", "Ge", "Ge"], "cartesian_positions_angstrom": [[-0.124, 4.042, -14.669], [-0.086, 1.318, -14.67], [-2.662, 4.488, -13.886], [-1.39, 6.289, -13.848], [1.25, 3.102, -13.104], [-1.475, 2.275, -13.071], [0.447, 0.974, -12.13], [-0.642, 4.387, -12.109], [-2.785, 3.229, -11.487], [-2.527, 5.745, -11.457], [-2.547, 2.652, -9.56], [-2.569, 6.257, -9.537], [-0.002, 2.638, -9.526], [-1.287, 5.498, -9.471], [1.264, 1.888, -9.466], [-1.257, 1.972, -9.331], [1.27, 4.476, -8.327], [-1.277, 4.483, -8.332], [0.0, -0.006, -8.318], [-3.835, 4.477, -8.324], [-0.002, 3.591, -8.313], [-2.56, 3.613, -8.295], [-2.564, 6.314, -7.034], [-2.552, 2.703, -7.022], [-0.007, 2.703, -7.013], [-1.28, 5.417, -7.006], [1.271, 1.796, -7.002], [-1.279, 1.801, -6.988], [-0.003, -0.011, -5.741], [-2.557, 3.612, -5.737], [-1.277, 4.511, -5.752], [0.0, 3.607, -5.734], [-3.839, 4.508, -5.747], [-1.28, 0.897, -5.749], [-1.279, 5.419, -4.468], [-2.556, 6.318, -4.47], [-2.556, 2.705, -4.471], [1.277, 1.806, -4.466], [-1.274, 1.807, -4.465], [0.001, 2.707, -4.468], [-1.278, 4.517, -3.194], [-3.832, 4.517, -3.194], [-1.278, 0.903, -3.194], [-2.555, 3.613, -3.194], [-5.11, 3.613, -3.194], [0.0, 3.613, -3.194], [-2.555, 2.71, -1.916], [-2.555, 6.323, -1.916], [0.0, 2.71, -1.916], [-1.278, 5.42, -1.916], [1.278, 1.807, -1.916], [-1.278, 1.807, -1.916], [-1.278, 4.517, -0.639], [-3.832, 4.517, -0.639], [-1.278, 0.903, -0.639], [-2.555, 3.613, -0.639], [0.0, 0.0, -0.639], [0.0, 3.613, -0.639], [-2.555, 2.71, 0.639], [-2.555, 6.323, 0.639], [0.0, 2.71, 0.639], [-1.278, 5.42, 0.639], [-3.832, 5.42, 0.639], [-1.278, 1.807, 0.639], [-1.278, 4.517, 1.916], [-3.832, 4.517, 1.916], [-1.278, 0.903, 1.916], [-2.555, 3.613, 1.916], [-5.11, 3.613, 1.916], [0.0, 3.613, 1.916], [-2.555, 2.71, 3.194], [-2.555, 6.323, 3.194], [0.0, 2.71, 3.194], [-1.278, 5.42, 3.194], [1.278, 1.807, 3.194], [-1.278, 1.807, 3.194], [-0.006, 3.609, 4.462], [-1.282, 0.896, 4.476], [-2.557, 3.612, 4.466], [-0.002, -0.005, 4.468], [-1.282, 4.514, 4.479], [-3.837, 4.508, 4.475], [-1.287, 1.812, 5.716], [-0.011, 2.703, 5.735], [-1.285, 5.426, 5.73], [1.27, 1.807, 5.729], [-2.562, 2.707, 5.746], [-2.563, 6.316, 5.749], [-2.568, 3.614, 7.02], [-3.839, 4.488, 7.047], [-0.006, 0.002, 7.028], [-0.002, 3.601, 7.037], [-1.285, 4.488, 7.044], [-1.286, 0.876, 7.049], [-1.261, 1.992, 8.038], [1.254, 1.908, 8.181], [-1.288, 5.502, 8.186], [-2.57, 6.262, 8.246], [-0.012, 2.653, 8.253], [-2.552, 2.657, 8.281], [-2.528, 5.735, 10.172], [-2.787, 3.216, 10.206], [-0.647, 4.378, 10.831], [0.446, 0.962, 10.847], [-1.477, 2.262, 11.78], [1.248, 3.087, 11.819], [-1.395, 6.277, 12.565], [-2.668, 4.474, 12.6], [-0.09, 1.305, 13.386], [-0.126, 4.028, 13.386], [-2.024, 2.66, 14.234], [1.804, 2.674, 14.25], [-3.947, 4.026, 15.049], [-1.384, 4.919, 15.055], [1.164, 4.476, 15.867], [-0.115, 2.669, 15.866], [-2.662, 3.113, 16.676], [-2.669, 5.832, 16.682], [0.527, 0.866, 17.481], [-0.748, 4.468, 17.494]]}, "structure_relaxed_in_r2scan": {"lattice_angstrom": [[2.555, 3.613, 0.0], [-5.11, 3.613, 0.0], [-1.278, -1.819, 32.978]], "species": ["Cr", "Cr", "Cr", "Cr", "Cr", "Cr", "Ge", "Ge", "Cr", "Cr", "N", "N", "N", "B", "B", "B", "N", "N", "B", "N", "B", "B", "N", "N", "N", "B", "B", "B", "B", "B", "N", "B", "N", "N", "B", "N", "N", "B", "B", "N", "N", "N", "N", "B", "B", "B", "N", "N", "N", "B", "B", "B", "N", "N", "N", "B", "B", "B", "N", "N", "N", "B", "B", "B", "N", "N", "N", "B", "B", "B", "N", "N", "N", "B", "B", "B", "B", "N", "B", "B", "N", "N", "B", "N", "B", "B", "N", "N", "B", "N", "B", "B", "N", "N", "B", "B", "B", "N", "N", "N", "Cr", "Cr", "Ge", "Ge", "Cr", "Cr", "Cr", "Cr", "Cr", "Cr", "Ge", "Ge", "Cr", "Cr", "Cr", "Cr", "Cr", "Cr", "Ge", "Ge"], "cartesian_positions_angstrom": [[-0.134, 4.096, -14.662], [-0.091, 1.363, -14.669], [-2.674, 4.524, -13.866], [-1.394, 6.336, -13.856], [1.246, 3.132, -13.055], [-1.496, 2.333, -13.008], [0.428, 1.0, -12.134], [-0.655, 4.447, -12.128], [-2.775, 3.268, -11.466], [-2.577, 5.768, -11.484], [-2.553, 2.677, -9.54], [-2.567, 6.288, -9.528], [-0.012, 2.678, -9.529], [-1.285, 5.534, -9.459], [1.263, 1.916, -9.492], [-1.256, 1.996, -9.354], [1.273, 4.511, -8.324], [-1.284, 4.514, -8.319], [0.003, 0.023, -8.336], [-3.832, 4.508, -8.318], [-0.007, 3.621, -8.338], [-2.563, 3.64, -8.312], [-2.559, 6.328, -7.032], [-2.555, 2.718, -7.021], [-0.007, 2.715, -7.014], [-1.28, 5.432, -7.017], [1.273, 1.815, -7.021], [-1.28, 1.814, -7.0], [0.002, -0.002, -5.757], [-2.555, 3.612, -5.745], [-1.279, 4.516, -5.748], [0.001, 3.612, -5.75], [-3.83, 4.516, -5.745], [-1.275, 0.903, -5.739], [-1.278, 5.421, -4.47], [-2.554, 6.326, -4.474], [-2.552, 2.708, -4.467], [1.279, 1.808, -4.468], [-1.271, 1.81, -4.464], [0.005, 2.714, -4.469], [-1.278, 4.517, -3.194], [-3.832, 4.517, -3.194], [-1.278, 0.903, -3.194], [-2.555, 3.613, -3.194], [-5.11, 3.613, -3.194], [0.0, 3.613, -3.194], [-2.555, 2.71, -1.916], [-2.555, 6.323, -1.916], [0.0, 2.71, -1.916], [-1.278, 5.42, -1.916], [1.278, 1.807, -1.916], [-1.278, 1.807, -1.916], [-1.278, 4.517, -0.639], [-3.832, 4.517, -0.639], [-1.278, 0.903, -0.639], [-2.555, 3.613, -0.639], [0.0, 0.0, -0.639], [0.0, 3.613, -0.639], [-2.555, 2.71, 0.639], [-2.555, 6.323, 0.639], [0.0, 2.71, 0.639], [-1.278, 5.42, 0.639], [-3.832, 5.42, 0.639], [-1.278, 1.807, 0.639], [-1.278, 4.517, 1.916], [-3.832, 4.517, 1.916], [-1.278, 0.903, 1.916], [-2.555, 3.613, 1.916], [-5.11, 3.613, 1.916], [0.0, 3.613, 1.916], [-2.555, 2.71, 3.194], [-2.555, 6.323, 3.194], [0.0, 2.71, 3.194], [-1.278, 5.42, 3.194], [1.278, 1.807, 3.194], [-1.278, 1.807, 3.194], [-0.004, 3.612, 4.469], [-1.278, 0.9, 4.468], [-2.554, 3.612, 4.472], [0.002, -0.001, 4.475], [-1.281, 4.519, 4.472], [-3.829, 4.515, 4.471], [-1.278, 1.813, 5.728], [-0.005, 2.715, 5.733], [-1.287, 5.427, 5.746], [1.272, 1.809, 5.75], [-2.558, 2.711, 5.744], [-2.562, 6.327, 5.747], [-2.568, 3.635, 7.036], [-3.841, 4.498, 7.043], [-0.004, 0.013, 7.061], [-0.006, 3.611, 7.066], [-1.284, 4.502, 7.043], [-1.285, 0.888, 7.042], [-1.258, 1.983, 8.075], [1.262, 1.904, 8.217], [-1.29, 5.523, 8.184], [-2.57, 6.28, 8.258], [-0.013, 2.663, 8.255], [-2.555, 2.666, 8.262], [-2.578, 5.759, 10.21], [-2.776, 3.255, 10.19], [-0.655, 4.435, 10.852], [0.428, 0.99, 10.858], [-1.496, 2.321, 11.732], [1.247, 3.12, 11.78], [-1.394, 6.324, 12.58], [-2.675, 4.512, 12.59], [-0.092, 1.351, 13.393], [-0.135, 4.084, 13.387], [-2.022, 2.71, 14.206], [1.797, 2.718, 14.218], [-3.961, 4.075, 15.025], [-1.377, 4.966, 15.032], [1.161, 4.524, 15.849], [-0.117, 2.717, 15.854], [-2.655, 3.159, 16.67], [-2.684, 5.881, 16.677], [0.519, 0.911, 17.484], [-0.744, 4.516, 17.496]]}}], "run_times": ["structure search with the learned potential PET-MAD (120 atoms): 827 s on 16 vCPUs (AMD EPYC).", "r²SCAN relaxation in our DFT code (120 atoms): 142 s on 16 vCPUs (AMD EPYC).", "r²SCAN single point in our DFT code (120 atoms): 620 s on 16 vCPUs (Intel Xeon)."]}